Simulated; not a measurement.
{"formula": "RbVO(P2O7)", "space_group": "P2_1/c", "property": "Bader charges", "method": {"name": "r²SCAN, with Bader's analysis of the density", "program": "our DFT code", "known_error": "In our tests on over 100 crystals, our DFT code's and VASP's mean charges of an element differed by 0.01 e in the median, and by about 0.3 e at most, in perchlorates, where our DFT code's match a calculation with all the electrons."}, "notes": ["Sites are numbered by element in the order of the structure's list, and are given only where an element's atoms differ by 0.05 e or more.", "A Bader charge is not an oxidation state: in a salt it's usually smaller, and in an alloy it also counts how the atoms share the space.", "Our own script averages the atoms' charges, and gives any maximum of the density on a bond between two like atoms of a non-metal or metalloid to those atoms.", "The remaining notes are on the crystal's structure and ground state.", "In our tests on thirteen oxides of pentavalent V, the gap in r²SCAN was from 13% narrower than the measured one to 30% wider, and more often wider."], "caution": "The crystal's structure or ground state is in some doubt; see the notes after the results.", "structure": {"cell": {"a": 4.694, "b": 9.078, "c": 16.617, "beta": 91.62}, "sites": [["Rb", "4e", 0.1487, 0.1654, 0.4187], ["V", "4e", 0.1033, 0.0851, 0.1656], ["P", "4e", 0.3515, 0.0879, 0.7416], ["P", "4e", 0.4077, 0.7043, 0.9002], ["O", "4e", 0.0356, 0.0229, 0.8981], ["O", "4e", 0.0958, -0.0185, 0.7415], ["O", "4e", 0.1615, 0.739, 0.3459], ["O", "4e", 0.2846, 0.253, 0.2554], ["O", "4e", 0.3501, 0.1825, 0.0922], ["O", "4e", 0.3201, 0.6427, 0.9781], ["O", "4e", 0.4141, 0.5335, 0.7003], ["O", "4e", 0.4647, 0.0686, 0.6516]], "relaxed_in": "r²SCAN", "starting_structure": "a measured one from the Crystallography Open Database"}, "values": {"mean_charges_e": {"Rb": 0.92, "V": 2.39, "P": 3.87, "O": -1.38}, "charges_of_unlike_sites_e": {"O1": -0.7, "O2": -1.42, "O3": -1.41, "O4": -1.53, "O5": -1.43, "O6": -1.54, "O7": -1.43, "O8": -1.59}, "mean_basin_volumes_Å3": {"Rb": 27.0, "V": 6.4, "P": 2.8, "O": 16.1}}, "ground_state": {"method": "r²SCAN", "program": "our DFT code", "energy_above_hull_meV_per_atom": 0, "magnetic_order": "none"}, "notes_on_the_results": {"notes": ["The basins leave out 5% of the cell, where the density is under 0.001 electrons per bohr³.", "The remaining notes are on the crystal's structure and ground state.", "Learned potentials relaxed some other structures of this formula and put them higher, and DFT didn't calculate them, so one may still be lower."]}, "run_times": {"this_property": ["Our DFT code, r²SCAN single point with Bader charges (48 atoms, 56 k-points): 47 s on 16 vCPUs (AMD EPYC)."]}}